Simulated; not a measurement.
{"formula": "C18H13Cl2NO2", "space_group": "P-1", "property": "electric field gradients and quadrupole couplings", "method": {"name": "r²SCAN+rVV10", "program": "dft", "known_error": "In our tests on 74 crystals, 83 quadrupole couplings of various elements lay typically 10% from the measured ones, and within 25% four times in five, though small ones can be far off."}, "notes": ["The gradients are for atoms at rest. Vzz is the tensor's principal value of largest size. A coupling is the size of eQVzz/h, for the isotope's tabulated quadrupole moment Q (Stone, IAEA, INDC(NDS)-0833, 2021). A site's number counts its element's sites in the structure's order.", "Our tests had no ²H, and no ¹⁴N in a molecule. Where water or a CH₃, NH₃ or NH₄ group turns, a measured coupling is an average, and can be far smaller.", "The remaining notes are on the crystal's structure and ground state.", "In a crystal of molecules, the gap in r²SCAN+rVV10 was typically 35 to 45% narrower than by G₀W₀ in our tests."], "caution": "Some of these results are doubtful; see the notes after them.", "structure": {"cell": {"a": 7.898, "b": 10.021, "c": 10.55, "alpha": 109.58, "beta": 102.65, "gamma": 96.1}, "sites": [["C", "2i", 0.0143, 0.2827, 0.4014], ["C", "2i", 0.0523, 0.8782, 0.662], ["C", "2i", 0.1827, 0.4428, 0.3304], ["C", "2i", 0.1899, 0.5962, 0.1823], ["C", "2i", 0.2096, 0.0921, 0.027], ["C", "2i", 0.214, 0.467, 0.2044], ["C", "2i", 0.2397, 0.9671, 0.0499], ["C", "2i", 0.2526, 0.52, 0.9719], ["C", "2i", 0.2627, 0.3604, 0.1037], ["C", "2i", 0.2736, 0.5502, 0.8545], ["C", "2i", 0.2816, 0.3853, 0.9816], ["C", "2i", 0.2989, 0.2273, 0.1259], ["C", "2i", 0.3165, 0.4499, 0.7476], ["C", "2i", 0.3287, 0.2841, 0.8715], ["C", "2i", 0.3409, 0.3163, 0.7568], ["C", "2i", 0.3611, 0.9756, 0.171], ["C", "2i", 0.4199, 0.2353, 0.2482], ["C", "2i", 0.4516, 0.1098, 0.2698], ["H", "2i", 0.0476, 0.0666, 0.2975], ["H", "2i", 0.0839, 0.6583, 0.5599], ["H", "2i", 0.0807, 0.9166, 0.5819], ["H", "2i", 0.1351, 0.3123, 0.4857], ["H", "2i", 0.1116, 0.0859, 0.9345], ["H", "2i", 0.1742, 0.9069, 0.7459], ["H", "2i", 0.1654, 0.8627, 0.9749], ["H", "2i", 0.2545, 0.6544, 0.8507], ["H", "2i", 0.3303, 0.4719, 0.6563], ["H", "2i", 0.3542, 0.1821, 0.8771], ["H", "2i", 0.3811, 0.8774, 0.1885], ["H", "2i", 0.4891, 0.3391, 0.3273], ["H", "2i", 0.4538, 0.8825, 0.6352], ["O", "2i", 0.0531, 0.3289, 0.2921], ["O", "2i", 0.2645, 0.5166, 0.4498], ["N", "2i", 0.2066, 0.6229, 0.0732], ["Cl", "2i", 0.1266, 0.7311, 0.3068], ["Cl", "2i", 0.3859, 0.1889, 0.6159]], "relaxed_in": "r²SCAN+rVV10", "starting_structure": "a measured one from the Crystallography Open Database"}, "values": {"sites": {"C1": {"Vzz_1e21_V_per_m2": 5.24, "asymmetry": 0.15}, "C2": {"Vzz_1e21_V_per_m2": 0.67, "asymmetry": 0.26}, "C3": {"Vzz_1e21_V_per_m2": 3.15, "asymmetry": 0.96}, "C4": {"Vzz_1e21_V_per_m2": -2.74, "asymmetry": 0.38}, "C5": {"Vzz_1e21_V_per_m2": 2.88, "asymmetry": 0.18}, "C6": {"Vzz_1e21_V_per_m2": 1.23, "asymmetry": 0.82}, "C7": {"Vzz_1e21_V_per_m2": 3.14, "asymmetry": 0.09}, "C8": {"Vzz_1e21_V_per_m2": -2.36, "asymmetry": 0.96}, "C9": {"Vzz_1e21_V_per_m2": 3.33, "asymmetry": 0.06}, "C10": {"Vzz_1e21_V_per_m2": 2.9, "asymmetry": 0.21}, "C11": {"Vzz_1e21_V_per_m2": 2.37, "asymmetry": 0.14}, "C12": {"Vzz_1e21_V_per_m2": 2.13, "asymmetry": 0.74}, "C13": {"Vzz_1e21_V_per_m2": 2.96, "asymmetry": 0.37}, "C14": {"Vzz_1e21_V_per_m2": 2.42, "asymmetry": 0.21}, "C15": {"Vzz_1e21_V_per_m2": -3.54, "asymmetry": 0.68}, "C16": {"Vzz_1e21_V_per_m2": 3.4, "asymmetry": 0.02}, "C17": {"Vzz_1e21_V_per_m2": 2.89, "asymmetry": 0.18}, "C18": {"Vzz_1e21_V_per_m2": 3.08, "asymmetry": 0.13}, "H1": {"Vzz_1e21_V_per_m2": 2.76, "asymmetry": 0.03, "isotope": "2H", "quadrupole_coupling_size_MHz": 0.191, "highest_NQR_line_MHz": 0.144}, "H2": {"Vzz_1e21_V_per_m2": 2.62, "asymmetry": 0.07, "isotope": "2H", "quadrupole_coupling_size_MHz": 0.181, "highest_NQR_line_MHz": 0.139}, "H3": {"Vzz_1e21_V_per_m2": 2.81, "asymmetry": 0.03, "isotope": "2H", "quadrupole_coupling_size_MHz": 0.194, "highest_NQR_line_MHz": 0.147}, "H4": {"Vzz_1e21_V_per_m2": 2.76, "asymmetry": 0.08, "isotope": "2H", "quadrupole_coupling_size_MHz": 0.191, "highest_NQR_line_MHz": 0.147}, "H5": {"Vzz_1e21_V_per_m2": 2.86, "asymmetry": 0.06, "isotope": "2H", "quadrupole_coupling_size_MHz": 0.198, "highest_NQR_line_MHz": 0.151}, "H6": {"Vzz_1e21_V_per_m2": 2.79, "asymmetry": 0.03, "isotope": "2H", "quadrupole_coupling_size_MHz": 0.193, "highest_NQR_line_MHz": 0.146}, "H7": {"Vzz_1e21_V_per_m2": 2.85, "asymmetry": 0.04, "isotope": "2H", "quadrupole_coupling_size_MHz": 0.197, "highest_NQR_line_MHz": 0.15}, "H8": {"Vzz_1e21_V_per_m2": 2.89, "asymmetry": 0.06, "isotope": "2H", "quadrupole_coupling_size_MHz": 0.2, "highest_NQR_line_MHz": 0.153}, "H9": {"Vzz_1e21_V_per_m2": 2.76, "asymmetry": 0.06, "isotope": "2H", "quadrupole_coupling_size_MHz": 0.191, "highest_NQR_line_MHz": 0.146}, "H10": {"Vzz_1e21_V_per_m2": 2.86, "asymmetry": 0.07, "isotope": "2H", "quadrupole_coupling_size_MHz": 0.197, "highest_NQR_line_MHz": 0.152}, "H11": {"Vzz_1e21_V_per_m2": 2.88, "asymmetry": 0.03, "isotope": "2H", "quadrupole_coupling_size_MHz": 0.199, "highest_NQR_line_MHz": 0.151}, "H12": {"Vzz_1e21_V_per_m2": 2.84, "asymmetry": 0.06, "isotope": "2H", "quadrupole_coupling_size_MHz": 0.196, "highest_NQR_line_MHz": 0.15}, "H13": {"Vzz_1e21_V_per_m2": 2.87, "asymmetry": 0.05, "isotope": "2H", "quadrupole_coupling_size_MHz": 0.198, "highest_NQR_line_MHz": 0.151}, "O1": {"Vzz_1e21_V_per_m2": 15.1, "asymmetry": 0.33, "isotope": "17O", "quadrupole_coupling_size_MHz": 9.34, "highest_NQR_line_MHz": 2.74}, "O2": {"Vzz_1e21_V_per_m2": -14.7, "asymmetry": 0.03, "isotope": "17O", "quadrupole_coupling_size_MHz": 9.09, "highest_NQR_line_MHz": 2.73}, "N": {"Vzz_1e21_V_per_m2": -9.0, "asymmetry": 0.09, "isotope": "14N", "quadrupole_coupling_size_MHz": 4.45, "highest_NQR_line_MHz": 3.43}, "Cl1": {"Vzz_1e21_V_per_m2": 34.9, "asymmetry": 0.18, "Vzz_axis": "towards a neighbouring C", "isotope": "35Cl", "quadrupole_coupling_size_MHz": 68.9, "highest_NQR_line_MHz": 34.6}, "Cl2": {"Vzz_1e21_V_per_m2": 35.0, "asymmetry": 0.13, "Vzz_axis": "towards a neighbouring C", "isotope": "35Cl", "quadrupole_coupling_size_MHz": 69.2, "highest_NQR_line_MHz": 34.7}}}, "ground_state": {"method": "r²SCAN+rVV10", "program": "dft", "energy_above_hull_meV_per_atom": 253, "magnetic_order": "none"}, "notes_on_the_results": {"notes": ["By Löwdin's projections, Cl1's p orbital along the axis of Vzz holds 1.28 electrons, and the two across it 1.93 each on average; Cl2's p orbital along the axis of Vzz holds 1.28 electrons, and the two across it 1.93 each on average. These counts move charge from anions to cations, so they compare only between sites with like neighbours, and to about 0.03 electron. In our tests such counts followed large changes of a gradient, but not always those of about 10%.", "Where the asymmetry is near 1, Vzz's sign and axis say little.", "The remaining notes are on the crystal's structure and ground state.", "Its volume ends 8% smaller than in the measured structure from which it began. The calculation leaves out thermal and zero-point expansion."]}, "run_times": {"this_property": ["r²SCAN+rVV10 single point with electric field gradients (72 atoms, 60 k-points): 40 s on 16 vCPUs (Intel Xeon).", "r²SCAN+rVV10 single point (72 atoms, 60 k-points): 68 s on 16 vCPUs (Intel Xeon).", "Together these used 29 vCPU-minutes."]}}